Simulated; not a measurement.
{"formula": "Sr2Pd4ZnSn3", "space_group": "P-4m2", "property": "optical response and colour of a metal", "method": {"name": "r²SCAN", "program": "dft", "known_error": "In our tests on 21 metals, its reflectance near 633 nm missed the measured one by 4 percentage points in the median, but by 19 to 28 in copper, TiN and AuAl₂, and in an earlier test by 38 in VN."}, "notes": ["The spectrum is that of independent particles, without local fields or spin–orbit coupling. The free electrons' damping isn't calculated, but taken as 0.1 eV. The transitions between bands are smeared by 0.1 eV, and their lifetimes, which would smooth peaks and dips, are left out.", "A reflectance is a flat surface's at normal incidence, and the colour is that of its mirror reflection in daylight. They and ε are means over polarisations. The film is free-standing and has that mean ε, and the sunlight is AM1.5G. The sphere is far smaller than the wavelength, and a value for a range is a mean over photon energy.", "The lowest plasmon is taken as the first energy at which ε₁ rises through zero with an ε₂ under 2, or under 5 if that zero is sharp. The strongest peak of energy loss can lie far higher. Over 8 eV ε₁ often grazes zero, so the plasmon can be many eV wide, and another zero could have counted. Its energy hasn't been tested against measurement."], "values": {"unscreened_plasma_energy_of_free_electrons_eV": 4.68, "least_unscreened_plasma_energy_over_polarisations_eV": 3.8, "polarisation_of_plasmon_and_onset": "across c", "lowest_plasmon_eV": 11.33, "interband_onset_eV": null, "reflectance_percent": {"450 nm": 45, "550 nm": 64, "633 nm": 64, "650 nm": 66}, "permittivity_at_633_nm": {"ε1": -8.3, "ε2": 9.6}, "interband_ε2": {"0.5 eV": 79, "0.75 eV": 48, "1 eV": 29, "1.25 eV": 21, "1.5 eV": 16, "2 eV": 9.3, "3 eV": 5.9, "5 eV": 5.4}, "plasmonic_quality_−ε1/ε2_at_633_nm": 0.86, "colour_CIELAB": {"L*": 83, "a*": -6, "b*": 14, "C*": 15}, "sunlight_absorbed_by_an_opaque_piece_percent": 33, "daylight_through_a_10_nm_film_percent": 41, "width_of_hyperbolic_range_eV": 0.0, "absorption_of_a_small_sphere_in_water_um2_per_um3": {"400 to 700 nm": 35, "700 to 1350 nm": 5.2}, "mean_interband_ε2_from_800_to_2500_nm": 35}, "structure": {"cell": {"a": 4.63, "c": 10.504}, "sites": [["Sr", "2g", 0, 0.5, 0.2497], ["Pd", "1a", 0, 0, 0], ["Pd", "1b", 0.5, 0.5, 0], ["Pd", "2g", 0, 0.5, 0.621], ["Zn", "1c", 0.5, 0.5, 0.5], ["Sn", "1d", 0, 0, 0.5], ["Sn", "2g", 0, 0.5, 0.8736]], "relaxed_in": "r²SCAN", "starting_structure": "a calculated one from the Alexandria database"}, "ground_state": {"method": "r²SCAN", "program": "dft", "energy_above_hull_meV_per_atom": 25, "magnetic_order": "none"}, "notes_on_the_results": {"notes": ["The free electrons' plasma energy is 4.68 eV (5.1 across c and 3.8 along c). The plasmon is given for light polarised across c, where the crystal conducts best. That polarisation's ε₁ first rises through zero at 3.99 eV, but with an ε₂ of 4.5 that is too damped to count as a plasmon. With such a loss a zero counts only if its width is under a fifth of its energy, and this one's width is 1.82 eV. The lowest zero that is sharp, or has little loss, is the plasmon at 11.33 eV.", "Up to 8 eV, the mean ε₂ of the transitions between bands has a local peak of 5.7 at 4.7 eV. For light polarised across c, the ε₂ of the transitions between bands is already over 1 at 0.3 eV, the lowest energy that is looked at, so no onset is given. A clear window, in which it stays under 1 just above the plasmon, is looked for only where the plasmon lies under 5 eV.", "At 633 nm, by axis, ε is −6.3 + 10i across c and −12 + 8.2i along c. Depending on the polarisation, it reflects 59% across c and 75% along c, a contrast of 16 points.", "Between 0.5 and 5 eV, a small sphere of it in water absorbs with its most prominent peak at 2.68 eV, where its cross-section for each volume is 60 μm² per μm³ and ε is −3.2 + 3.4i. The sphere's plasmon needs ε₁ near −3.5 and a small ε₂.", "From 3.45 eV to 3.98 eV, ε₁ is negative for one polarisation and positive for another, and that is the widest of several such stretches. But to count as hyperbolic it has to be larger in size than ε₂ in both, and no such range is 0.05 eV wide. Within that stretch it comes nearest at 3.68 eV, where ε is −0.98 + 5.3i across c and 0.77 + 3.8i along c."]}, "run_times": {"this_property": ["r²SCAN single point with independent-particle optics (10 atoms, 256 k-points, 128-point k-mesh for the optics, 171 bands, k·p interpolation between the k-points): 1.9 min on 4 vCPUs (AMD EPYC)."]}}